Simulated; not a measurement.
{"formula": "HfMn", "space_group": "Fd-3m", "property": "magnetic ground state among collinear orders", "method": {"name": "r²SCAN", "program": "dft", "known_error": "On metals of V to Ni other than oxides and halides in our tests, it told rightly whether a magnet has a net moment or is an antiferromagnet in 82 of 96, made strong magnets' net moments 14% too large on average, and gave moments to 13 of 22 that have no magnetic order. Its competing phases and elements may have used any of our builds. Put on one zero, their energies agreed within 0.13 meV per atom in nine of ten, but about one magnetic run in fifty ended in another state."}, "notes": ["The moments are spins alone, and a site's is that within a sphere whose radius is about 0.4 of its atom's shortest bond.", "A label such as Mn1 counts that element's sites, in the structure's order.", "The values with spin–orbit coupling rest on a further run, with no atom moved and the spins started along c. All the others leave it out.", "Moments that are too large can reverse the polarisation's sign, as they do in iron.", "In our tests r²SCAN made most magnetic metals' net moments too large, a few by over half. A weak moment can be several times too large, and even a large one may not be real.", "r²SCAN's large moments on Mn made several metals' volumes over 5% too large in our tests."], "caution": "Some of these results are doubtful; see the notes after them.", "structure": {"origin_choice": 2, "cell": {"a": 11.902}, "sites": [["Hf", "48f", 0.4314, 0.125, 0.125], ["Mn", "16c", 0, 0, 0], ["Mn", "32e", 0.2065, 0.2065, 0.2065]], "relaxed_in": "r²SCAN", "starting_structure": "a calculated one from the Materials Project"}, "values": {"magnetic_order": "ferrimagnetic", "kind_of_order_is_decided_in_this_method": false, "net_moment_μB_per_formula_unit": 0.01, "magnetisation_T": 0.003, "site_moments_μB": {"Hf": [0.15, 0.03], "Mn1": [3.18, 3.09], "Mn2": [2.57, -3.17]}, "spin_polarisation_at_fermi_level_percent": -2, "with_spin_orbit": {"sizes_of_spin_moments_μB": {"Mn": {"from": 2.57, "to": 3.18}}}, "without_it_on_the_same_k_points": {"sizes_of_spin_moments_μB": {"Mn": {"from": 2.57, "to": 3.18}}}, "list_of_orders": [{"order": "spins opposed in all of the Mn1–Mn2 pairs at 2.57 Å, none of the Mn1–Mn1 pairs at 4.22 Å and none of the Mn2–Mn2 pairs at 4.35 Å", "energy_meV_per_magnetic_atom": 0}, {"order": "the ground state's order (spins opposed in 3/4 of the Mn1–Mn2 pairs at 2.57 Å, none of the Mn1–Mn1 pairs at 4.22 Å and half of the Mn2–Mn2 pairs at 4.35 Å)", "energy_meV_per_magnetic_atom": 13.1}, {"order": "spins opposed in 2/3 of the Mn1–Mn2 pairs at 2.57 Å, 2/3 of the Mn1–Mn1 pairs at 4.22 Å and 1/3 of the Mn2–Mn2 pairs at 4.35 Å", "energy_meV_per_magnetic_atom": 22}]}, "ground_state": {"method": "r²SCAN", "program": "dft", "energy_above_hull_meV_per_atom": 13}, "notes_on_the_results": {"notes": ["By their coarse meshes of k-points, the list's energies can be several meV off.", "The polarisation is averaged over about 0.1 eV, and is negative since it favours the minority spin.", "The magnetic order is undecided, since the lowest states are too close to rank with confidence. One of them has a net moment of 0.4 μB per formula unit, and the values are for another. Spins are opposed in 3/4 of the Mn1–Mn2 pairs at 2.56 Å and in half of the Mn2–Mn2 pairs at 2.74 Å.", "This is the lowest state found from 29 collinear starts. The list's distances and energies, per Mn, are from rougher runs with fewer k-points, on the structure relaxed from parallel spins. With the two compared states relaxed and with the full k-points, this state lies 3.8 meV per Mn below the state that parallel spins led to. The order that is lowest in the list ends 3.8 meV per Mn above this one. Some spins of a parallel start turned over by themselves, so there is no relaxed parallel state to compare with. The list leaves out further states, from +27 up.", "In its magnetic order, a distortion strains the crystal by up to 0.6% and shifts atoms by up to 0.08 Å, which is averaged out in the structure that is given."]}}